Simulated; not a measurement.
{"material": "amorphous Al₅₀Si₅₀ oxynitride with 50% N", "nominal_atomic_percent": {"Al": 20.83, "N": 29.17, "O": 29.17, "Si": 20.83}, "how_its_cells_were_made": "The learned potential PET-MAD-S 1.6 cooled 6 melts of about 96 atoms (starting temperature 3800 to 4400 K) at 84 to 97 K/ps, with its pressure corrected to DFT's, to 45% of their starting temperature, and then to 300 K in a few ps. VASP, in r²SCAN+rVV10 without spin, then relaxed each glass's atoms and volume at 0 K. Springs kept the hot anions from pairing. So fast a quench leaves more disorder than a real glass has, and the composition may really crystallise or unmix.", "cell": "Number 5 of 6. One cell's values scatter about the glass's.", "atoms_in_the_cell": {"Al": 20, "N": 28, "O": 28, "Si": 20}, "structure": {"method": "A learned potential's quench, last relaxed in r²SCAN+rVV10 by our DFT code.", "cubic_cell_side_angstrom": 10.23, "positions_angstrom": {"Al": [[3.0, 0.29, 10.02], [5.88, 2.1, 3.76], [3.94, 2.79, 9.71], [1.79, 3.99, 7.33], [0.29, 9.74, 2.1], [6.97, 4.32, 1.67], [4.84, 3.86, 6.5], [6.55, 6.86, 6.0], [1.16, 2.35, 0.93], [9.52, 2.79, 5.86], [8.88, 3.9, 9.62], [4.18, 9.37, 5.95], [7.03, 4.64, 4.75], [6.01, 10.03, 1.35], [2.76, 4.15, 2.91], [2.35, 5.38, 9.72], [8.91, 7.41, 3.64], [1.18, 6.63, 7.12], [5.06, 9.97, 8.6], [4.02, 6.96, 8.09]], "N": [[0.45, 4.9, 6.09], [10.1, 6.02, 3.27], [7.27, 6.44, 4.2], [5.38, 3.8, 0.41], [0.87, 6.1, 0.43], [4.67, 9.35, 0.16], [2.64, 5.73, 7.75], [6.38, 0.62, 4.77], [1.03, 3.74, 2.22], [5.54, 1.35, 2.11], [6.54, 0.45, 7.78], [8.01, 7.75, 1.98], [3.99, 6.52, 9.95], [1.63, 0.45, 8.78], [5.76, 8.72, 3.03], [3.77, 2.64, 3.59], [3.65, 8.86, 7.7], [3.25, 8.47, 4.68], [5.94, 5.88, 1.83], [0.9, 7.25, 5.45], [0.97, 7.93, 8.39], [7.47, 10.07, 0.27], [8.15, 6.58, 6.99], [7.31, 5.09, 9.25], [2.95, 1.82, 0.89], [0.31, 1.25, 2.12], [7.57, 2.55, 9.37], [9.99, 8.82, 0.65]], "O": [[0.72, 8.98, 3.56], [5.8, 6.95, 7.82], [8.23, 4.14, 6.04], [5.97, 2.72, 5.76], [3.61, 7.59, 2.13], [2.38, 5.2, 4.2], [2.45, 3.67, 9.16], [8.28, 8.88, 4.46], [3.14, 3.3, 6.22], [5.08, 3.61, 8.2], [9.37, 2.92, 4.12], [5.62, 5.25, 5.77], [3.27, 4.86, 1.4], [0.55, 2.48, 7.22], [6.77, 3.62, 3.32], [2.25, 8.67, 0.29], [1.4, 9.66, 6.23], [0.1, 2.58, 9.77], [8.4, 1.58, 6.3], [7.91, 7.7, 9.45], [1.42, 2.06, 4.59], [8.83, 4.49, 1.2], [5.85, 8.5, 5.68], [3.33, 10.16, 2.68], [3.69, 0.82, 5.71], [9.78, 4.75, 8.34], [9.21, 0.57, 8.55], [4.19, 1.22, 8.98]], "Si": [[3.89, 1.44, 2.27], [6.85, 1.29, 6.27], [3.74, 8.0, 0.57], [1.56, 8.67, 4.91], [0.31, 1.47, 8.53], [6.73, 9.28, 4.45], [9.13, 5.22, 6.9], [0.08, 5.21, 1.79], [8.31, 8.59, 0.53], [4.72, 5.35, 0.84], [2.98, 2.09, 5.06], [0.39, 2.42, 3.3], [0.93, 5.78, 4.61], [3.97, 8.74, 3.22], [7.69, 0.85, 9.08], [1.83, 9.31, 7.78], [0.81, 7.78, 10.09], [6.37, 3.73, 9.22], [7.32, 6.57, 8.49], [6.62, 7.12, 2.71]]}}, "density": {"method": "The volume that VASP's r²SCAN+rVV10 gave after the learned potential's quench.", "known_error": "It was 4% from the measured density (root mean square) in 45 oxide glasses and dense films.", "g_per_cm3": 3.01}, "thermal_conductivity": {"method": "Calculated by the harmonic theory of Allen and Feldman, in r²SCAN+rVV10 without spin, by our plane-wave PAW DFT code. That relaxed the cell's atoms again at its volume, to 0.003 eV/Å, and found its force constants by perturbation theory, at 500 eV and Γ. They were interpolated to 4×4×4 wavevectors, with the long-ranged forces of the Born charges. A mode's diffusivity sums its couplings to the others by the heat flux, and we gave that sum's delta function a Gaussian's standard deviation of 1.7 meV, which is four spacings of the lower half of the modes. The modes have Bose–Einstein statistics, and the structure is frozen at every temperature. Anharmonicity, the long free paths of sound waves, any electrons' heat and a film's interfaces are left out.", "known_error": "It usually reads low, and it failed its check on films. For about 55 bulk oxide glasses at room temperature, it gave a median 0.8 of the measured value, and 0.65 to 1.1 for eight in ten. About a quarter of those were measured as diffusivities, which we multiplied by our own heat capacities. For 19 oxide and nitride films the median was 0.8 too, but that range was 0.5 to 1.6, and it predicted the changes between one laboratory's films no better than assuming none. In–Zn and In–Ga–Zn oxides read 0.45 to 0.75, and no oxide of Hf or Zr could be checked. Other temperatures are nearly unchecked, and the cold values can be much lower still, as Si₃N₄'s was at 100 K.", "cautions": ["Some of these results are doubtful; see the notes after them."], "at_300_k_w_per_m_k": 1.35, "along_x_y_and_z_at_300_k_w_per_m_k": [1.23, 1.33, 1.48], "by_temperature_w_per_m_k": {"100 K": 0.526, "150 K": 0.828, "200 K": 1.06, "250 K": 1.22, "300 K": 1.35, "400 K": 1.51, "500 K": 1.61, "600 K": 1.67}, "notes_on_the_results": {"cautions": ["In this cell, halving or doubling the Gaussian changes the value at 100 K by 10%."]}}, "dielectric_response": {"method": "Perturbation theory in r²SCAN+rVV10 by our DFT code, on a shifted 2×2×2 mesh, with the ions' part from the harmonic modes at Γ. One soft mode can dominate that part in a cell.", "known_error": "These weren't themselves checked against measurements. In 356 oxide cells both constants were a median 2% above those of a method in VASP, whose static constant erred by about 25% against measured oxides. That one was 1.6 to 1.8 times too high for five of nine films with much La or Zr, and only 0.4 to 0.6 of the four highest measured constants, those of Nb₂O₅, SrTa₂O₆, LaLuO₃ and a bismuth borate.", "electronic_dielectric_constant": 3.4, "static_dielectric_constant": 8.64, "mean_born_charges_e": {"Al": 2.82, "N": -2.3, "O": -1.97, "Si": 3.16}}, "run_times": ["r²SCAN+rVV10 relaxation, perturbation theory with a field and Allen–Feldman sums in our DFT code (96 atoms): 340 s on 16 vCPUs (AMD EPYC)."]}